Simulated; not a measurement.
{"formula": "NpSi", "space_group": "Cmcm", "property": "relaxed structure and formation energy", "method": {"name": "r²SCAN", "program": "dft", "known_error": "On compounds of Pa to Cm in our tests, with or without rVV10, it missed over 50 measured formation enthalpies by 0.07 to 0.08 eV per atom and 147 volumes by 2.2% on average. Its competing phases and elements may have used any of our builds."}, "notes": ["A learned potential took the relaxation's first steps, and DFT finished it. No distortion of lower symmetry was looked for, except any that an order of spins or orbitals brings, so the crystal may be unstable against one.", "In our tests the cohesive energies of Th to Cm missed by up to 1 eV per atom.", "The states at the Fermi level are averaged over about 0.1 eV.", "A label such as Np1 counts that element's sites, in the structure's order.", "The formation energy is relative to α-Np and diamond Si.", "A real form can lie above another if it is made at high pressure or temperature. DFT can also misrank two forms, as r²SCAN puts rutile above anatase, and hcp Co above bcc.", "A partly filled 5f shell has several states in r²SCAN, and a calculation can end in one that is up to 0.1 eV per atom above the lowest, with another gap and another ranking of the magnetic orders. In our tests, r²SCAN's volumes for metals with moments on uranium, plutonium or americium ran from 6% too small to 15% too large.", "The moments on neptunium are the spins alone, without the orbital moment, which opposes the spin and is usually as large or larger. The real moments on neptunium, and their order, may be quite different, and in many such metals they vanish.", "Neptunium has no stable isotope, so this crystal is radioactive.", "DFT can miss strong correlation in the 5f bands of neptunium, so the real states at the Fermi level may be quite different.", "r²SCAN can give a metal moments that are too large, or that the real one lacks, and can choose the wrong order."], "caution": "Some of these results are doubtful; see the notes after them.", "values": {"formation_energy_eV_per_atom": -0.6, "energy_above_hull_meV_per_atom": 24, "cohesive_energy_eV_per_atom": 5.11, "band_gap_eV": 0.0, "states_at_fermi_level_per_eV_per_atom": 0.7, "unenhanced_sommerfeld_coefficient_mJ_per_K2_per_mol_of_atoms": 1.66, "density_g_per_cm3": 9.8, "volume_Å3_per_atom": 22.47, "magnetic_order": "antiferromagnetic", "kind_of_order_is_decided_in_this_method": true, "net_moment_μB_per_formula_unit": 0.0, "formation_energy_with_spin_orbit_eV_per_atom": -0.555, "band_gap_with_spin_orbit_eV": 0.0, "states_at_fermi_level_with_spin_orbit_per_eV_per_atom": 0.74, "dimensions_of_bonding": 3, "is_polar": false, "nearest_neighbours_Å": {"Si–Si": 2.45, "Np–Si": 3.01}, "neighbours": {"Np1": "8 Si (4 at 3.01 and 4 at 3.15 Å) and 5 Np (2 at 3.46, 1 at 3.53 and 2 at 3.60 Å)", "Np2": "6 Si (4 at 3.02 and 2 at 3.03 Å) and 3 Np (1 at 3.53 and 2 at 3.60 Å)", "Si": "2 Si at 2.45 and 2.53 Å (107° apart) and 7 Np at 3.01 to 3.15 Å"}, "lowest_mixture_of_other_formulas": [{"formula": "Np5Si4", "space_group": "P4_12_12", "share_of_atoms": 0.75, "formation_energy_eV_per_atom": -0.567, "structure_is_by_analogy": true}, {"formula": "NpSi2", "space_group": "I4_1/amd", "share_of_atoms": 0.25, "formation_energy_eV_per_atom": -0.548, "structure_is_from": "the Materials Project"}], "energy_above_that_mixture_meV_per_atom": -38}, "measured": ["Measured at an unlisted temperature: a = 4.229 Å, b = 12.618 Å and c = 6.309 Å (Journal of Alloys and Compounds 349, 172, 2003; COD 1531252). The relaxed volume is 6.8% larger. In the measured cell, the relaxed fractional coordinates put every atom within 0.03 Å of its measured place.", "Measured: volume 21.04 Å³/atom (diffraction)."], "structure": {"cell": {"a": 4.414, "b": 12.751, "c": 6.387}, "sites": [["Np", "4c", 0, 0.0524, 0.25], ["Np", "4c", 0, 0.7753, 0.25], ["Si", "8f", 0, 0.4051, 0.0584]], "relaxed_in": "r²SCAN", "before_relaxation": {"source": "a measured one from the Crystallography Open Database", "space_group": "Cmcm", "cell": {"a": 4.229, "b": 12.618, "c": 6.309}, "sites": [["Np", "4c", 0, 0.0539, 0.25], ["Np", "4c", 0, 0.7736, 0.25], ["Si", "8f", 0, 0.4034, 0.0565]]}}, "notes_on_the_results": {"notes": ["The values with spin–orbit coupling rest on a further run, with no atom moved and the spins started along c. All the others leave it out. With Pa to Cm we haven't tested the coupling's effect on the formation energy, which can differ much between functionals. The coupling's change in the states at the Fermi level is only rough, above all near a band's edge, since its tetrahedra aren't corrected for the bands' curvature.", "The hull is built from a list of measured and predicted phases of these elements, in the same method. Most of those were relaxed by a learned potential and then loosely by DFT, which in a few left the potential's cell as it was. Where a further search of such a phase's structure and magnetic order ended lower and lowers the hull, that result counts.", "Its volume ends 7% larger than in the measured structure from which it began, which is beyond the usual error.", "The crystal lies 24 meV per atom above another structure of this formula, a measured one (COD 1531249) in space group Pnma. That structure has a formation energy of −0.624 eV per atom and 22.6 Å³ per atom, and is listed with 8 atoms in its primitive cell. On its own mesh of k-points, that structure's gap is zero in r²SCAN.", "The relaxed crystal is itself among the listed phases, one from the Materials Project, and the Materials Project or the COD lists a sample in its space group.", "In its magnetic order, a distortion shifts atoms by up to 0.02 Å, which is averaged out in the structure that is given."]}, "run_times": {"relaxation_and_ground_state": ["r²SCAN single point, 13 runs (spin-polarised): from 13 s (8 atoms, 72 k-points) to 4.0 min (8 atoms, 240 k-points, light settings) on 4 vCPUs, summing to 17 min.", "r²SCAN single point, 12 runs (spin-polarised): from 17 s (16 atoms, 120 k-points, light settings) to 7.3 min (16 atoms, 288 k-points) on 16 vCPUs, summing to 20 min.", "r²SCAN single point, 3 runs (16 atoms, spin-polarised, light settings): from 13 s (150 k-points) to 38 s (135 k-points) on one H100 GPU, summing to 64 s.", "r²SCAN relaxation (8 atoms, 240 k-points, spin-polarised, 7 steps): 18 s on one H100 GPU.", "r²SCAN relaxation (8 atoms, 216 k-points, spin-polarised, 4 steps): 2.7 min on 4 vCPUs (Intel Xeon 6975P-C).", "r²SCAN relaxation, 2 runs (16 atoms, spin-polarised, 7 steps): 4.3 min (126 k-points) and 16 min (120 k-points) on 16 vCPUs (Intel Xeon).", "r²SCAN single point with band energies (16 atoms, 288 k-points, bands at 364 k-points, spin-polarised): 82 s on one H100 GPU.", "r²SCAN single point with density of states (16 atoms, 64 k-points, 512-point k-mesh for the density of states, spin-polarised): 94 s on 16 vCPUs (AMD EPYC).", "r²SCAN+SOC single point with density of states (16 atoms, 64 k-points, 512-point k-mesh for the density of states): 2.3 min on one H100 GPU.", "Together these used 12 vCPU-hours and 5.0 min of an H100."]}}